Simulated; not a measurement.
{"formula": "Li3PuO4", "space_group": "I4/mmm", "property": "magnetic ground state among collinear orders", "method": {"name": "r²SCAN", "program": "dft", "known_error": "On compounds of Ce, Yb and the actinides in our tests, it told rightly whether a magnet has a net moment or is an antiferromagnet in 29 of 41, and gave moments to 30 of 43 that have no magnetic order."}, "notes": ["The moments are spins alone, and a site's is that within a sphere whose radius is about 0.4 of its atom's shortest bond.", "A label such as O1 counts that element's sites, in the structure's order.", "The values with spin–orbit coupling rest on a further run, with no atom moved and the spins started along c. All the others leave it out. A small change in an actinide's spin doesn't show that the coupling matters little.", "A partly filled 5f shell has several states in r²SCAN, and a calculation can end in one that is up to 0.1 eV per atom above the lowest, with another gap and another ranking of the magnetic orders.", "The moments on plutonium are the spins alone, without the orbital moment, which opposes the spin and is usually as large or larger. The real moments on plutonium, and their order, may be quite different, or they may vanish.", "r²SCAN puts the filled 5f levels of plutonium too high and the empty ones too low, so the real gap may be much wider than r²SCAN's, as it was by 1.5 to 2 eV in our tests of three dioxides."], "caution": "Some of these results are doubtful; see the notes after them.", "values": {"magnetic_order": "antiferromagnetic", "kind_of_order_is_decided_in_this_method": true, "net_moment_μB_per_formula_unit": 0.0, "site_moments_μB": {"Pu": [2.66, -2.66], "O1": [0.04, -0.04, 0.0], "O2": [0.13, -0.13]}, "with_spin_orbit": {"sizes_of_spin_moments_μB": {"Pu": 2.51}}, "without_it_on_the_same_k_points": {"sizes_of_spin_moments_μB": {"Pu": 2.66}}, "list_of_orders_from_another_structure_or_filling": [{"order": "the ground state's order (spins opposed in half of the Pu–Pu pairs at 4.44 Å and half at 5.20 Å)", "energy_meV_per_magnetic_atom": -176}, {"order": "spins opposed in all of the Pu–Pu pairs at 4.44 Å and half at 5.20 Å", "energy_meV_per_magnetic_atom": -167}, {"order": "parallel spins", "energy_meV_per_magnetic_atom": 0}, {"order": "spins opposed in none of the Pu–Pu pairs at 4.44 Å and all at 5.20 Å", "energy_meV_per_magnetic_atom": 3.4}]}, "structure": {"cell": {"a": 4.463, "c": 8.267}, "sites": [["Li", "2a", 0, 0, 0], ["Li", "4d", 0, 0.5, 0.25], ["Pu", "2b", 0, 0, 0.5], ["O", "4c", 0, 0.5, 0], ["O", "4e", 0, 0, 0.2632]], "relaxed_in": "r²SCAN", "starting_structure": "a calculated one from the Alexandria database"}, "ground_state": {"method": "r²SCAN", "program": "dft", "energy_above_hull_meV_per_atom": 0}, "notes_on_the_results": {"notes": ["By their coarse meshes of k-points, the list's energies can be several meV off.", "Spins are opposed in half of the Pu–Pu pairs at 4.46 Å and in half at 5.20 Å. The spins form alternating (101) layers, 3.9 Å apart. The pairs that O bridges at over 140° are Pu–O–Pu at 4.46 Å (180°), half opposed.", "This is the lowest state found from nine collinear starts. The list's distances and energies, per Pu, are from rougher runs with fewer k-points, on the structure to which parallel spins first relaxed. With the two compared states relaxed and with the full k-points, this state lies 16.9 meV per Pu below parallel spins. The list leaves out the state without moments, which lies at +1424. In the list, the states at 0 and +3.4 are metals.", "Parallel spins gain 174 meV per Pu on leaving the crystal's symmetry, under which the electrons share a degenerate level's orbitals equally. That comes from filling some of those orbitals rather than others, together with the distortion, and mostly from the filling if the atoms hardly move. The comparison of the orders allows for it.", "Spin–orbit coupling, which the search of orders leaves out, splits an f shell's levels by itself, so the real crystal may gain nothing by distorting.", "The list is from before parallel spins gained 174 meV per Pu, so its differences hold much of that gain, and aren't couplings of the spins."]}}